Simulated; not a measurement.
{"formula": "Hg2(AsO4)F", "space_group": "C2/c", "property": "point defect", "of": {"defect": "F on O's site", "site": ["O", "8f", 0.0852, 0.0593, 0.1381]}, "method": {"name": "HSE06 supercell at one k-point, with the atoms held where r²SCAN left them after a search in PBEsol, and corrected for its size", "program": "VASP 6.6.1, with our DFT code for the band gap and the permittivities, and pydefect 0.10.1 for the correction"}, "notes": ["Only the nearest neighbours are listed, so longer bonds may be left out.", "A shallow level's depth isn't the hybrid's own, since the model takes its mass and permittivity from the study in r²SCAN.", "The remaining notes are on the crystal's structure and ground state.", "The gap in r²SCAN is typically 20 to 30% too narrow, by our tests."], "caution": "Some of these results are doubtful; see the notes after them.", "values": {"host_band_gap_eV": 2.21, "stable_charges": [1, 0], "transition_levels": [{"charges": "+1/0", "above_valence_band_eV": 2.18, "below_conduction_band_eV": 0.03, "kind": "shallow donor"}]}, "structure": {"cell": {"a": 14.915, "b": 6.748, "c": 11.815, "beta": 124.04}, "sites": [["Hg", "8f", 0.0527, 0.2473, 0.4868], ["Hg", "8f", 0.1518, 0.3871, 0.8414], ["As", "8f", 0.1777, 0.1076, 0.3053], ["O", "8f", 0.0852, 0.0593, 0.1381], ["O", "8f", 0.1358, 0.2995, 0.3575], ["O", "8f", 0.1878, 0.0847, 0.904], ["O", "8f", 0.2034, 0.3414, 0.6752], ["F", "8f", 0.0124, 0.4147, 0.8913]], "relaxed_in": "r²SCAN", "starting_structure": "a guess, made by putting other elements into another crystal's structure, and relaxing or resizing it with learned potentials"}, "ground_state": {"method": "r²SCAN", "program": "our DFT code", "energy_above_hull_meV_per_atom": 0, "magnetic_order": "none"}, "notes_on_the_results": {"notes": ["Charges from +1 to −1 were calculated, in a supercell of 96 atoms whose images lie 11.8 Å apart. There, at one mean-value k-point, away from Γ, VASP relaxed twelve defect structures with PBEsol, and then, with r²SCAN, the best at each charge that the defect held. A relaxation stops, often at its first step in the second functional, once it is predicted to gain under 4 meV more in the first or 8 meV in the second, and that gain is counted. One that runs out of steps may have up to 50 meV left. The size correction (after Kumagai and Oba) uses a static permittivity of 10.7 to 15.9 by axis. Of three sites it is on the one that is lowest at a charge of +1, by 0.02 and 0.05 eV in PBEsol. Its other charges were started only there, and on another site its levels may differ. Of the four sites that O has, only three were calculated.", "VASP then ran HSE06 on three of the defect's structures and on the perfect cell, with the atoms held. Those are the states that were stable in r²SCAN or might become so, and the hybrid hasn't tested any other charge. The valence-band top is the perfect cell's highest level, moved by r²SCAN's step from its k-point to the true top, and the gap of 2.2 eV is HSE06's by our DFT code. These values leave out spin–orbit coupling, which narrows the ground state's gap by 0.05 eV.", "As the Fermi level rises through the gap, the defect's charge goes from +1 to 0. (+1/0) is shallow: no deeper state of its electron was found, and a hydrogen-like model with a calculated band mass of 0.33 free-electron masses binds it by roughly 0.03 eV. No negative state was found to be stable in the gap (though the crossing (+1/−1) lies only 0.23 eV inside the conduction band).", "Counting from the valence-band top, the study from r²SCAN's energies, in the same gap, has (+1/0) shallow, about 0.03 eV from the conduction-band bottom by a hydrogen-like model.", "At a charge of +1, it has 1 As at 1.77 Å, where O had 1 As at 1.69 Å and 1 Hg at 2.15 Å (of which 1 Hg is now 2.51 Å away).", "In HSE06 some of the charge is in a band at a charge of 0, so that state is left out.", "At a charge of −1 the extra electrons spread widely from each of the search's usual starting structures that settled in PBEsol, whose conduction band lies too low. So three distorted starting structures were relaxed again at a k-point where that band lies 0.75 eV higher. The lowest structure that kept those electrons localised was relaxed in r²SCAN at the usual k-point, and kept them there too.", "These further numbers aren't settled. A state at a charge of 0 isn't counted, since some of the charge is in a band. If it is counted, then by HSE06's own states, at +1, 0 and −1, (+1/0) lies 0.19 eV inside the conduction band. The energy of so spread an electron depends on the cell. At its one k-point, the perfect crystal's lowest empty level lies 0.41 eV above the conduction-band bottom, and the electron gains up to 0.09 eV by exchange with itself."], "on_the_method": {"known_error": "This sort of defect wasn't checked systematically, but donors' levels deeper than 0.1 eV were 0.3 eV from measured ones on average, and anion vacancies' 0.5 eV."}}, "run_times": {"this_property": ["Our DFT code, r²SCAN single point (32 atoms, 24 k-points): 27 s on 4 vCPUs (Intel Xeon).", "Our DFT code, r²SCAN single point (32 atoms, 72 k-points): 18 s on 16 vCPUs (Intel Xeon).", "Our DFT code, HSE06 single point with band energies (32 atoms, 45 k-points, bands at 1 k-point): 8.7 min on 32 vCPUs (Intel Xeon).", "Our DFT code, r²SCAN single point with band energies (32 atoms, 45 k-points, bands at 4 k-points): 13 s on 16 vCPUs (AMD EPYC).", "Our DFT code, r²SCAN DFPT Γ-point phonons, permittivity and Born charges with their ground state (32 atoms, 60 k-points, further k-points of its own for the field's response): 14 min on 16 vCPUs (Intel Xeon).", "pydefect, finite-size charge corrections, 14 runs: 2 to 4 s each on 4 vCPUs, summing to 37 s.", "Its runs, timed or not, include those on the perfect crystal, and the semilocal search for the defect's structures."]}}